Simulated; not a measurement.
{"formula": "CaGeSeO6", "space_group": "P312", "property": "dielectric response", "method": {"name": "r²SCAN perturbation theory, at 0 K", "program": "dft", "known_error": "In our tests against measurements, in r²SCAN, electronic permittivities of main-group and closed-shell compounds were typically 4% too high (65 crystals), and static ones under 20 were 4% off (85, mostly measured at room temperature)."}, "notes": ["The indices and the reflectance, at normal incidence, hold well below the gap and above the vibrations, and the polarisability is by Clausius and Mossotti's relation. A single permittivity is a mean over directions, and the single index and the reflectance follow from the mean electronic permittivity. The principal indices are listed lowest first, and the birefringence is their spread.", "Tensors have x along a and y in the plane of a and b, and a Born tensor is that of the atom at its site's listed position, with a row for each direction of the field.", "The listed frequencies are harmonic, at Γ and transverse, with each degenerate set given once. Stability away from Γ wasn't calculated.", "The static permittivity is for a cell that keeps its shape, so it leaves out any part from a piezoelectric strain.", "The remaining notes are on the crystal's structure and ground state.", "The gap in r²SCAN is typically 20 to 30% too narrow, by our tests."], "values": {"static_permittivity": 9.78, "electronic_permittivity": 3.4, "ionic_permittivity": 6.38, "refractive_index": 1.84, "principal_refractive_indices": [1.726, 1.9, 1.9], "birefringence": 0.174, "reflectance_below_the_gap": 0.088, "electronic_polarisability_Å3_per_formula_unit": 11.1, "static_permittivity_tensor": [[11.1, 0, 0], [0, 11.1, 0], [0, 0, 7.23]], "electronic_permittivity_tensor": [[3.61, 0, 0], [0, 3.61, 0], [0, 0, 2.98]], "born_charges_e": [{"site": "Ca", "mean": 2.66, "tensor": [[2.4, 0, 0], [0, 2.4, 0], [0, 0, 3.18]]}, {"site": "Ge", "mean": 3.68, "tensor": [[4.41, 0, 0], [0, 4.41, 0], [0, 0, 2.23]]}, {"site": "Se", "mean": 4.54, "tensor": [[5.13, 0, 0], [0, 5.13, 0], [0, 0, 3.34]]}, {"site": "O", "mean": -1.81, "tensor": [[-1.61, -0.09, 0.34], [-0.06, -2.37, 0.12], [0.42, 0.13, -1.46]]}], "infrared_active_frequencies_cm-1": [193, 193, 216, 267, 344, 348, 408, 509, 526, 594, 621, 649, 740], "permittivity_that_each_adds": [1.41, 0.12, 0.81, 0.1, 1.77, 0.13, 0.05, 0.01, 1.61, 0.0, 0.0, 0.36, 0.0], "other_optical_frequencies_cm-1": [380, 686, 730], "highest_polar_longitudinal_frequency_cm-1": 769}, "structure": {"cell": {"a": 4.871, "c": 5.08}, "sites": [["Ca", "1a", 0, 0, 0], ["Ge", "1d", "1/3", "2/3", 0.5], ["Se", "1f", "2/3", "1/3", 0.5], ["O", "6l", 0.3824, 0.0131, 0.7028]], "relaxed_in": "r²SCAN", "starting_structure": "a calculated one from the Open Quantum Materials Database"}, "ground_state": {"method": "r²SCAN", "program": "dft", "energy_above_hull_meV_per_atom": 84, "magnetic_order": "none"}, "notes_on_the_results": {"notes": ["Of the 6.38 that the ions add to the mean permittivity, 1.77 comes from the vibration at 344 cm⁻¹ (kinetic energy 64% O and 36% Ge), 1.61 from that at 526 cm⁻¹ (79% O and 18% Se) and 1.41 from that at 193 cm⁻¹ (84% Ca). The polar vibrations' mean frequency, weighted by what each adds and taken over inverse squares, is 277 cm⁻¹.", "The lowest optical vibration's kinetic energy is 84% Ca, and the highest one's 98% O."]}, "run_times": {"this_property": ["r²SCAN DFPT Γ-point phonons, permittivity and Born charges with their ground state (9 atoms, 5×5×5 k-mesh, further k-points of its own for the field's response): 27 s on 16 vCPUs (Intel Xeon)."]}}